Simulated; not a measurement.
{"formula": "C2H7ClN4S", "space_group": "P2_1/c", "property": "electric field gradients and quadrupole couplings", "method": {"name": "r²SCAN+rVV10", "program": "dft", "known_error": "In our tests on 74 crystals, 83 quadrupole couplings of various elements lay typically 10% from the measured ones, and within 25% four times in five, though small ones can be far off."}, "notes": ["The gradients are for atoms at rest. Vzz is the tensor's principal value of largest size. A coupling is the size of eQVzz/h, for the isotope's tabulated quadrupole moment Q (Stone, IAEA, INDC(NDS)-0833, 2021). A site's number counts its element's sites in the structure's order.", "Our tests had no ²H, and no ¹⁴N in a molecule. Where water or a CH₃, NH₃ or NH₄ group turns, a measured coupling is an average, and can be far smaller.", "The remaining notes are on the crystal's structure and ground state.", "In a crystal of molecules, the gap in r²SCAN+rVV10 was typically 35 to 45% narrower than by G₀W₀ in our tests."], "caution": "Some of these results are doubtful; see the notes after them.", "values": {"sites": {"C1": {"Vzz_1e21_V_per_m2": 2.4, "asymmetry": 0.54}, "C2": {"Vzz_1e21_V_per_m2": -2.62, "asymmetry": 0.98}, "H1": {"Vzz_1e21_V_per_m2": 3.34, "asymmetry": 0.18, "isotope": "2H", "quadrupole_coupling_size_MHz": 0.231, "highest_NQR_line_MHz": 0.183}, "H2": {"Vzz_1e21_V_per_m2": 3.3, "asymmetry": 0.18, "isotope": "2H", "quadrupole_coupling_size_MHz": 0.228, "highest_NQR_line_MHz": 0.181}, "H3": {"Vzz_1e21_V_per_m2": 3.21, "asymmetry": 0.18, "isotope": "2H", "quadrupole_coupling_size_MHz": 0.222, "highest_NQR_line_MHz": 0.177}, "H4": {"Vzz_1e21_V_per_m2": 3.26, "asymmetry": 0.18, "isotope": "2H", "quadrupole_coupling_size_MHz": 0.225, "highest_NQR_line_MHz": 0.179}, "H5": {"Vzz_1e21_V_per_m2": 2.91, "asymmetry": 0.27, "isotope": "2H", "quadrupole_coupling_size_MHz": 0.201, "highest_NQR_line_MHz": 0.164}, "H6": {"Vzz_1e21_V_per_m2": 3.24, "asymmetry": 0.16, "isotope": "2H", "quadrupole_coupling_size_MHz": 0.224, "highest_NQR_line_MHz": 0.177}, "H7": {"Vzz_1e21_V_per_m2": 3.19, "asymmetry": 0.18, "isotope": "2H", "quadrupole_coupling_size_MHz": 0.221, "highest_NQR_line_MHz": 0.175}, "N1": {"Vzz_1e21_V_per_m2": -7.63, "asymmetry": 0.4, "isotope": "14N", "quadrupole_coupling_size_MHz": 3.77, "highest_NQR_line_MHz": 3.21}, "N2": {"Vzz_1e21_V_per_m2": -7.0, "asymmetry": 0.47, "isotope": "14N", "quadrupole_coupling_size_MHz": 3.46, "highest_NQR_line_MHz": 3.01}, "N3": {"Vzz_1e21_V_per_m2": -8.26, "asymmetry": 0.4, "isotope": "14N", "quadrupole_coupling_size_MHz": 4.08, "highest_NQR_line_MHz": 3.47}, "N4": {"Vzz_1e21_V_per_m2": -6.32, "asymmetry": 0.43, "isotope": "14N", "quadrupole_coupling_size_MHz": 3.12, "highest_NQR_line_MHz": 2.68}, "S": {"Vzz_1e21_V_per_m2": 20.7, "asymmetry": 0.79, "isotope": "33S", "quadrupole_coupling_size_MHz": 34.8, "highest_NQR_line_MHz": 19.1}, "Cl": {"Vzz_1e21_V_per_m2": -1.9, "asymmetry": 0.79, "Vzz_axis": "at 88° to the line to its nearest atom, an H", "isotope": "35Cl", "quadrupole_coupling_size_MHz": 3.74, "highest_NQR_line_MHz": 2.06}}}, "structure": {"cell": {"a": 6.499, "b": 6.49, "c": 14.72, "beta": 90.63}, "sites": [["C", "4e", 0.0088, 0.239, 0.0339], ["C", "4e", 0.245, 0.2093, 0.1676], ["H", "4e", 0.1254, 0.7358, 0.0901], ["H", "4e", 0.1408, 0.1972, 0.4119], ["H", "4e", 0.1503, 0.6355, 0.3592], ["H", "4e", 0.2934, 0.6757, 0.4617], ["H", "4e", 0.3113, 0.198, 0.5371], ["H", "4e", 0.4677, 0.2224, 0.7596], ["H", "4e", 0.4821, 0.084, 0.6579], ["N", "4e", 0.007, 0.2161, 0.4461], ["N", "4e", 0.162, 0.6897, 0.424], ["N", "4e", 0.1934, 0.2451, 0.5781], ["N", "4e", 0.4212, 0.2034, 0.6939], ["S", "4e", 0.1104, 0.0503, 0.234], ["Cl", "4e", 0.4931, 0.736, 0.085]], "relaxed_in": "r²SCAN+rVV10", "starting_structure": "a measured one from the Crystallography Open Database"}, "ground_state": {"method": "r²SCAN+rVV10", "program": "dft", "energy_above_hull_meV_per_atom": 52, "magnetic_order": "none"}, "notes_on_the_results": {"notes": ["By Löwdin's projections, Cl's p orbital along the axis of Vzz holds 1.93 electrons, and the two across it 1.88 each on average. These counts move charge from anions to cations, so they compare only between sites with like neighbours, and to about 0.03 electron. In our tests an imbalance of under 0.2 electron followed the gradient poorly.", "Where the asymmetry is near 1, Vzz's sign and axis say little.", "The remaining notes are on the crystal's structure and ground state.", "Its volume ends 5% smaller than in the measured structure from which it began. The calculation leaves out thermal and zero-point expansion."]}, "run_times": {"this_property": ["r²SCAN+rVV10 single point with electric field gradients (60 atoms, 64 k-points): 20 s on 16 vCPUs (AMD EPYC).", "r²SCAN+rVV10 single point (60 atoms, 64 k-points): 30 s on 16 vCPUs (AMD EPYC).", "Together these used 13 vCPU-minutes."]}}